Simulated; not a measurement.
{"formula": "GaAlSe2", "space_group": "I4/mcm", "property": "orbital make-up of the electronic states", "method": {"name": "r²SCAN, with Löwdin's projections of the states", "program": "our DFT code", "known_error": "In our tests on 61 crystals, our DFT code and VASP agreed within 0.05 eV on a centre and 1 point on a share nine times in ten, but another choice of orbitals often changes a share by 10 to 60% of itself, and typically moves a centre by 0.1 eV, or by 0.3 for an early metal's d and 0.7 for a metal's p."}, "notes": ["Our DFT code projects the states on free atoms' orbitals, made orthogonal by Löwdin's method, and our own script averages over energy, so counts and shares are approximate.", "A shell's centre is the mean energy of the middle 80% of its filled states, over all its element's atoms, and its marks are the means around their 10% and 90% points. Its count includes its share of the bonds, so a formally empty shell has one too.", "Energies are from the valence-band top, and states are counted down to −17 eV. A shell may have gaps between its marks, so its centre is a mean and needn't be a level. Weight in a distant band can pull a mark far out, and the centre too.", "The shares of the highest filled and the lowest empty state are means over any states that are degenerate with them. Those within 0.3 eV can differ, since a flatter band nearby can outweigh that state.", "The rest of the states lies in shells that aren't named, such as most elements' outer s, or in no orbital, as between the atoms.", "These states are calculated without spin–orbit coupling, which would split Se 4p."], "caution": "The crystal's structure or ground state is in some doubt; see the notes after the results.", "values": {"filled_shells": {"Ga 4s": {"electrons_per_atom": 1.8, "centre_eV": -4.03, "lower_mark_eV": -6.3, "upper_mark_eV": -0.9}, "Ga 4p": {"electrons_per_atom": 1.0, "centre_eV": null, "lower_mark_eV": null, "upper_mark_eV": -1.6}, "Al 3p": {"electrons_per_atom": 1.7, "centre_eV": null, "lower_mark_eV": null, "upper_mark_eV": -1.9}, "Se 4p": {"electrons_per_atom": 4.6, "centre_eV": -2.61, "lower_mark_eV": -5.4, "upper_mark_eV": -1.0}}, "shares_within_0.3_eV_of_the_valence_band_top_percent": {"Se 4p": 65, "Ga 4s": 30, "Ga 4p": 2, "the rest": 2}, "shares_within_0.3_eV_of_the_conduction_band_bottom_percent": {"Ga 4p": 74, "Se 4p": 7, "Al 3p": 5, "Ga 4s": 1, "the rest": 13}, "shares_of_the_highest_filled_state_percent": {"Se 4p": 67, "Ga 4s": 31, "the rest": 2}, "shares_of_the_lowest_empty_state_percent": {"Ga 4p": 78, "Al 3p": 5, "Se 4p": 3, "the rest": 14}}, "structure": {"cell": {"a": 7.851, "c": 6.193}, "sites": [["Ga", "4a", 0, 0, 0.25], ["Al", "4b", 0, 0.5, 0.25], ["Se", "8h", 0.1656, 0.6656, 0]], "relaxed_in": "r²SCAN", "starting_structure": "a calculated one from the Alexandria database"}, "ground_state": {"method": "r²SCAN", "program": "our DFT code", "energy_above_hull_meV_per_atom": 127, "magnetic_order": "none"}, "notes_on_the_results": {"notes": ["Part of Ga 4p lies far down, among the s bands, which pull its lower mark down to −11.5 eV, and can pull its centre too, which comes out at −4.11 eV, so neither is given as a value.", "Part of Al 3p lies far down, among the s bands, which pull its lower mark down to −13.1 eV, and can pull its centre too, which comes out at −6.26 eV, so neither is given as a value.", "The remaining notes are on the crystal's structure and ground state.", "In r²SCAN, a gap as narrow as this crystal's is often half the real one, or less."]}, "run_times": {"this_property": ["Our DFT code, r²SCAN single point with density of states (8 atoms, 6×6×6 k-mesh, 12×12×12 k-mesh for the density of states): 14 s on 16 vCPUs (AMD EPYC)."]}}